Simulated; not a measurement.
{"formula": "AgAlTe2", "space_group": "I-42d", "property": "relaxed structure and ground state", "method": {"name": "r²SCAN+rVV10", "program": "dft", "spin_orbit_shift_from": {"band gap": "r²SCAN+rVV10+SOC", "formation energy": "r²SCAN+rVV10+SOC"}, "in_general": "The crystal is relaxed with density functional theory in a plane-wave PAW code, using r²SCAN+rVV10, with spin. That is r²SCAN, a meta-GGA functional, with the nonlocal rVV10 term for dispersion forces. DFT starts from a learned potential's guess (PET-MAD or PET-OMat) where that lies near the starting structure, and from the starting structure too where the guess goes far. A few collinear magnetic orders are tried wherever a moment survives, and the relaxation keeps the starting symmetry unless such an order lowers it. All this is at 0 K, for perfectly ordered crystals, without zero-point energy, spin–orbit coupling or a Hubbard U."}, "values": {"volume_Å3_per_atom": 30.23, "density_g_per_cm3": 5.36, "formation_energy_eV_per_atom": -0.398, "cohesive_energy_eV_per_atom": 3.38, "band_gap_eV": 1.71, "least_direct_gap_eV": 1.71, "formation_energy_with_spin_orbit_eV_per_atom": -0.388, "band_gap_with_spin_orbit_eV": 1.55, "magnetic_order": "none"}, "structure": {"cell": {"a": 6.344, "c": 12.019}, "sites": [["Ag", "4a", 0, 0, 0], ["Al", "4b", 0, 0, 0.5], ["Te", "8d", 0.2706, 0.25, 0.125]], "relaxed_in": "r²SCAN+rVV10", "starting_structure": "a measured one from the Crystallography Open Database", "before_relaxation": {"space_group": "I-42d", "cell": {"a": 6.296, "c": 11.83}, "sites": [["Ag", "4a", 0, 0, 0], ["Al", "4b", 0, 0, 0.5], ["Te", "8d", 0.26, 0.25, 0.125]]}}, "measured": ["Measured at an unlisted temperature: a = 6.296 Å and c = 11.830 Å (Hahn et al., Zeitschrift für anorganische und allgemeine Chemie, 1953; COD 1509169). The relaxed volume is 3.1% larger. In the measured cell, the relaxed fractional coordinates put every atom within 0.07 Å of its measured place."], "notes_on_the_results": {"notes": ["Relaxed AgAlTe₂: space group I-42d, 8 atoms in the primitive cell, 30.23 Å³ per atom, 5.36 g/cm³", "Neighbours: Ag has 4 Te at 2.78 Å [AgTe₄ tetrahedron, angles 107 to 115°]. Al has 4 Te at 2.62 Å [AlTe₄ tetrahedron]. Te has 2 Al at 2.62 Å and 2 Ag at 2.78 Å.", "Formation energy: −0.398 eV per atom, from fcc Ag (space group Fm-3m), fcc Al (space group Fm-3m) and trigonal Te (space group P3_121).", "Magnetism: no moments survive from a start with parallel spins.", "Band gap (r²SCAN+rVV10): 1.71 eV, direct, at Γ.", "Band gap in r²SCAN+rVV10, with spin–orbit coupling: 1.55 eV, against 1.71 eV without it. With it the gap is direct, or nearly so.", "In r²SCAN+rVV10 the coupling raises the formation energy by 0.010 eV per atom, to −0.388."]}, "run_times": {"this_calculation": ["r²SCAN+rVV10 single point, 3 runs (8 atoms): from 4 s (3×3×3 k-mesh) to 10 s (36 k-points, spin-polarised) on 4 vCPUs (AMD EPYC), summing to 22 s.", "r²SCAN+rVV10 relaxation (8 atoms, 36 k-points, 5 steps): 13 s on 4 vCPUs (Intel Xeon).", "r²SCAN+rVV10 single point with band energies, 2 runs (8 atoms, 36 k-points): 5 s (bands at 3 k-points) and 12 s (bands at 49 k-points) on 4 vCPUs (AMD EPYC).", "r²SCAN+rVV10+SOC single point with band energies (8 atoms, 3×3×3 k-mesh, bands at 8 k-points): 13 s on 4 vCPUs (AMD EPYC).", "r²SCAN+rVV10+SOC single point with band energies (8 atoms, 3×3×3 k-mesh, with a search for the band edges over many further k-points): 25 s on 16 vCPUs (Intel Xeon).", "Together these used 11 vCPU-minutes."]}}